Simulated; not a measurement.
{"formula": "CsRbCdBr4", "space_group": "P2_1/m", "property": "effective masses", "method": {"name": "r²SCAN+rVV10 without spin–orbit coupling or phonons, as the bare bands' conductivity masses, averaged over each edge's carriers at 300 K", "program": "The DFT code and BoltzTraP2 26.3.1", "known_error": "In our tests against HSE06 with spin–orbit coupling, r²SCAN's mean masses were 8% off for the electrons of 12 semiconductors and 13% off for the holes of nine, which were mostly too light."}, "notes": ["A carrier's mass is the harmonic mean over directions.", "The distance to the next band is the least at one k-point, among the states within 0.1 eV of the edge.", "The remaining notes are on the crystal's structure and ground state.", "The gap of a halide in r²SCAN+rVV10 is typically 25 to 35% too narrow, by our tests."], "values": {"electron_mass_mₑ": 0.43, "electron_masses_by_direction_mₑ": {"along b": 0.4, "at 15° from c": 0.42, "at 15° from the normal to the bc plane": 0.47}, "electron_density_of_states_mass_mₑ": 0.42, "effective_density_of_conduction_states_at_300_K_per_cm3": 6.8e+18, "conduction_bottom_at": "Γ", "distance_to_the_next_conduction_band_eV": 0.91, "hole_mass_mₑ": 1.2, "hole_masses_by_direction_mₑ": {"along b": 0.43, "along a": 7.0, "normal to the ab plane": 12}, "hole_density_of_states_mass_mₑ": 2.6, "effective_density_of_valence_states_at_300_K_per_cm3": 1.1e+20, "valence_top_at": "Γ", "distance_to_the_next_valence_band_eV": 0.0}, "structure": {"cell": {"a": 7.099, "b": 7.664, "c": 10.366, "beta": 111.55}, "sites": [["Cs", "2e", 0.1953, 0.25, 0.4125], ["Rb", "2e", 0.3083, 0.25, 0.9657], ["Cd", "2e", 0.6935, 0.25, 0.7864], ["Br", "2e", 0.8793, 0.25, 0.0553], ["Br", "2e", 0.9216, 0.25, 0.6436], ["Br", "4f", 0.5488, 0.016, 0.2713]], "relaxed_in": "r²SCAN+rVV10", "starting_structure": "a calculated one from the Alexandria database"}, "ground_state": {"method": "r²SCAN+rVV10", "program": "dft", "energy_above_hull_meV_per_atom": 30, "magnetic_order": "none"}, "run_times": {"this_property": ["r²SCAN+rVV10 single point with band energies, 6 runs (14 atoms, 24 k-points): from 10 s (bands at 35 k-points) to 27 s (bands at 320 k-points) on 16 vCPUs (AMD EPYC), summing to 1.9 min.", "BoltzTraP2, band interpolation and Boltzmann transport (14 atoms, 6 bands, 722 irreducible k-points): 14 s on 4 vCPUs (AMD EPYC).", "Together these used 31 vCPU-minutes."]}}